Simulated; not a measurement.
{"formula": "Mg2GaSi", "space_group": "Amm2", "property": "electric field gradients and quadrupole couplings", "method": {"name": "r²SCAN", "program": "dft", "known_error": "In our tests on 74 crystals, 83 quadrupole couplings of various elements lay typically 10% from the measured ones, and within 25% four times in five, though small ones can be far off."}, "notes": ["The gradients are for atoms at rest. Vzz is the tensor's principal value of largest size. A coupling is the size of eQVzz/h, for the isotope's tabulated quadrupole moment Q (Stone, IAEA, INDC(NDS)-0833, 2021). A site's number counts its element's sites in the structure's order."], "caution": "Some of these results are doubtful; see the notes after them.", "structure": {"cell": {"a": 3.917, "b": 4.109, "c": 9.531}, "sites": [["Mg", "2a", 0, 0, 0], ["Mg", "2b", 0.5, 0, 0.2761], ["Ga", "2a", 0, 0, 0.7168], ["Si", "2b", 0.5, 0, 0.5598]], "relaxed_in": "r²SCAN", "starting_structure": "a guess, made by putting other elements into another crystal's structure, and relaxing or resizing it with learned potentials"}, "values": {"sites": {"Mg1": {"Vzz_1e21_V_per_m2": -0.82, "asymmetry": 0.27, "isotope": "25Mg", "quadrupole_coupling_size_MHz": 3.96, "highest_NQR_line_MHz": 1.17}, "Mg2": {"Vzz_1e21_V_per_m2": -0.76, "asymmetry": 0.61, "isotope": "25Mg", "quadrupole_coupling_size_MHz": 3.65, "highest_NQR_line_MHz": 1.03}, "Ga": {"Vzz_1e21_V_per_m2": 3.11, "asymmetry": 0.95, "Vzz_axis": "along b", "isotope": "69Ga", "quadrupole_coupling_size_MHz": 12.9, "highest_NQR_line_MHz": 7.35}, "Si": {"Vzz_1e21_V_per_m2": 0.62, "asymmetry": 0.69}}}, "ground_state": {"method": "r²SCAN", "program": "dft", "energy_above_hull_meV_per_atom": 46, "magnetic_order": "none"}, "notes_on_the_results": {"notes": ["By Löwdin's projections, Ga's p orbital along the axis of Vzz holds 1.15 electrons, and the two across it 0.97 each on average. These counts move charge from anions to cations, so they compare only between sites with like neighbours, and to about 0.03 electron. In our tests an imbalance of under 0.2 electron followed the gradient poorly.", "At Mg1, Mg2 and Si, a coarser mesh of k-points may change the gradient by up to a quarter, or by 0.04 × 10²¹ V/m² where it is small.", "Where the asymmetry is near 1, Vzz's sign and axis say little."]}, "run_times": {"this_property": ["r²SCAN single point with electric field gradients, 2 runs (4 atoms): 12 s (5,400 k-points) and 29 s (12,960 k-points) on 16 vCPUs (AMD EPYC).", "r²SCAN single point (4 atoms, 2,646 k-points): 30 s on 4 vCPUs (AMD EPYC).", "Together these used 13 vCPU-minutes."]}}